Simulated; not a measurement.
{"formula": "IrZn7", "space_group": "Fm-3m", "property": "Bader charges", "method": {"name": "r²SCAN, with Bader's analysis of the density", "program": "our DFT code", "known_error": "In our tests on over 100 crystals, our DFT code's and VASP's mean charges of an element differed by 0.01 e in the median, and by about 0.3 e at most, in perchlorates, where our DFT code's match a calculation with all the electrons."}, "notes": ["Sites are numbered by element in the order of the structure's list, and are given only where an element's atoms differ by 0.05 e or more.", "A Bader charge is not an oxidation state: in a salt it's usually smaller, and in an alloy it also counts how the atoms share the space.", "Our own script averages the atoms' charges, and gives any maximum of the density on a bond between two like atoms of a non-metal or metalloid to those atoms.", "Electrons between the atoms, as in an electride, count as an atom's unless the density has a maximum there.", "The values leave out spin–orbit coupling."], "values": {"mean_charges_e": {"Ir": -1.04, "Zn": 0.15}, "charges_of_unlike_sites_e": {"Zn1": -0.04, "Zn2": 0.18}, "mean_basin_volumes_Å3": {"Ir": 20.0, "Zn": 12.9}}, "structure": {"cell": {"a": 7.607}, "sites": [["Ir", "4a", 0, 0, 0], ["Zn", "4b", 0.5, 0.5, 0.5], ["Zn", "24d", 0, 0.25, 0.25]], "relaxed_in": "r²SCAN", "starting_structure": "a calculated one from the Alexandria database"}, "ground_state": {"method": "r²SCAN", "program": "our DFT code", "energy_above_hull_meV_per_atom": 74, "magnetic_order": "none"}, "run_times": {"this_property": ["Our DFT code, r²SCAN single point with Bader charges (8 atoms, 9×9×9 k-mesh): 13 s on 4 vCPUs (AMD EPYC)."]}}